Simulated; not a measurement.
{"formula": "SiS2", "space_group": "I-42d", "property": "second-order optical susceptibility", "method": {"name": "r²SCAN perturbation theory to third order, for the electrons at low frequency with the ions held", "program": "The DFT code, with our own scripts for the figures over directions", "known_error": "In our tests on 17 crystals with gaps over 1.5 eV in r²SCAN, a main entry was typically 15% from the one measured with infrared light and at worst 3 times it, in NaNO₂, and small entries were far rougher."}, "notes": ["The response has local fields but no excitons, and keeps r²SCAN's own gap, which is about 3.5 eV on its k-mesh, though a mesh can miss the band edges.", "d is half of χ⁽²⁾, in Voigt's notation with x, y and z along a, b and c. Symmetry, and Kleinman's at low frequency, gives the entries that aren't listed, and all change sign in the inverted crystal.", "A powder's d is Kurtz and Perry's root mean square over orientations, which ignores phase matching. The largest d is a size, without its sign.", "The remaining notes are on the crystal's structure and ground state.", "The measured crystal that matches it was made under high pressure, and may be only metastable at normal pressure.", "A real form can lie above another if it is made at high pressure or temperature. DFT can also misrank two forms, as r²SCAN puts rutile above anatase, and hcp Co above bcc.", "The gap in r²SCAN is typically 20 to 30% too narrow, by our tests."], "caution": "The crystal's structure or ground state is in some doubt; see the notes after the results.", "values": {"powder_d_pm_per_V": 9.47, "largest_d_with_pump_and_harmonic_polarised_alike_pm_per_V": 12.9, "light_polarised_for_that_d": "at θ = 55° from z and φ = 45° from x", "d_pm_per_V": {"d14": 11.2}, "refractive_indices_for_light_polarised": {"across c": 2.194, "along c": 2.218}, "miller_ratio_pm_per_V": 0.166}, "structure": {"cell": {"a": 5.553, "c": 8.698}, "sites": [["Si", "4a", 0, 0, 0], ["S", "8d", 0.2177, 0.25, 0.125]], "relaxed_in": "r²SCAN", "starting_structure": "a measured one from the Crystallography Open Database"}, "ground_state": {"method": "r²SCAN", "program": "dft", "energy_above_hull_meV_per_atom": 22, "magnetic_order": "none"}, "notes_on_the_results": {"notes": ["Miller's ratio is the powder's d over the cube of the mean linear susceptibility. The run bounds its own numerical error at 0.01 pm/V in an entry of d.", "The remaining notes are on the crystal's structure and ground state.", "The crystal lies 22 meV per atom above another structure of this formula, one built by analogy with a form of GeS₂, in space group P2_1/c, whose strongest bonds, judged by their lengths, form layers."]}, "run_times": {"this_property": ["r²SCAN DFPT Raman tensors and χ⁽²⁾ with their ground state (6 atoms, 3×3×3 k-mesh, 6×6×6 k-mesh for the field's response in a reduced basis): 73 s on 16 vCPUs (AMD EPYC)."]}}